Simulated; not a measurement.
{"material": "amorphous Si₇₅H₁₆B₉ at 2.284 g/cm³", "family": "covalent amorphous films", "design": {"base": "Si", "second": "H", "second_percent": 16, "third": "B", "third_percent": 9, "fourth": null, "fourth_percent": 0, "packing": 101}, "nominal_atomic_percent": {"B": 9.0, "H": 16.0, "Si": 75.0}, "method": "One cell of this glass, which learned potentials quenched from the melt and DFT then relaxed. One cell's values scatter about the glass's. Springs hindered gas molecules from forming while it was hot, and where there is Si they also hinder any O from bonding to C or H. The density is an input. So fast a quench leaves far more dangling bonds than a real film has, and the composition may really crystallise or unmix. VASP then calculated the cells in r²SCAN+rVV10 at one k-point, without spin. A cell counts as relaxed if no force is over 0.15 eV/Å. A learned potential proposes how the ions follow a strain or a field, and directions in which it slides are pinned. That can leave one cell's modulus a fifth too high. The moduli are Voigt's averages, an upper bound. Neighbours are counted within 0.4 Å of the sum of their covalent radii but not across four-membered rings, and their means are over the atoms other than hydrogen. The mean bond length averages each kind of bond's median, and leaves out bonds to hydrogen. The formation energy is from the elements' crystals and molecules, whose runs had their own cutoff and k-meshes, with no correction. The electrons' responses are plain r²SCAN's. The spectrum is of independent electrons on a finer mesh, with the empty bands raised by HSE06's shift. The index is at 633 nm, from ε∞ in a finite field, with that spectrum's dispersion. A defect's absorption can pull a cell's index below √ε∞.", "check_against_measurements": {"summary": "Against measurements on deposited films, at their measured densities, this method's mean error, and its root-mean-square error in a change, were: Young's modulus 15% high and 31% (9 cases, and 4 with no value); index 31% high and 76% (10 cases, and 7 with no value); dielectric constant κ 4% low and 23% (13 cases, and 1 with no value). Over amorphous materials of all sorts, they were 1% high and 2% for 50 bond lengths, and 1% high and 13% for 53 coordination numbers. The index did no better than predicting no change. No formation energy or thermal conductivity was compared.", "properties": {"Young's modulus": {"bar": "missed, with an error in a change of 31%, against a bar of 22% and 143% for predicting no change", "least_change_taken_as_resolved": "37%"}, "dielectric constant κ": {"bar": "missed, with an error in a change of 23%, against a bar of 15% and 40% for predicting no change", "least_change_taken_as_resolved": "27%"}, "mean bond length": {"bar": "missed, with an error in a change of 2.7% among films, against a bar of 2% and 22% for predicting no change", "least_change_taken_as_resolved": "4%"}, "mean coordination number": {"bar": "missed, with an error in a change of 13% (15% among films), against a bar of 10% and 69% for predicting no change", "least_change_taken_as_resolved": "17%"}}, "failed": {"refractive index": "an error in a change of 76%, against a bar of 3.5% and 18% for predicting no change"}}, "atoms_in_the_cell": {"B": 10, "H": 18, "Si": 84}, "density_g_per_cm3": 2.284, "youngs_modulus_gpa": 104.733, "mean_coordination": 4.106, "mean_bond_length_angstrom": 2.287, "formation_energy_ev_per_atom": 0.269, "pressure_gpa": 1.084, "bulk_modulus_gpa": 77.074, "shear_modulus_gpa": 41.12, "hse06_gap_between_levels_at_gamma_ev": 0.366, "failures": ["It gave no response to a field. Its gap in r²SCAN is under 0.25 eV, which is too narrow for a finite field."], "structure_from_the_learned_potential": {"cubic_cell_side_angstrom": 12.18, "positions_angstrom": {"B": [[5.837, 3.158, 2.282], [9.941, 10.042, 0.768], [9.472, 0.24, 9.205], [8.455, 9.612, 1.663], [11.35, 5.471, 8.918], [3.973, 8.811, 0.594], [8.942, 10.874, 8.779], [10.122, 11.779, 0.525], [1.404, 7.904, 10.27], [8.535, 11.067, 0.827]], "H": [[10.62, 9.796, 3.768], [6.533, 4.964, 4.327], [9.396, 6.156, 10.326], [10.089, 0.872, 8.385], [8.757, 1.63, 4.877], [0.155, 1.181, 5.076], [10.33, 1.519, 6.404], [8.009, 7.004, 4.354], [0.958, 6.866, 10.693], [7.7, 8.719, 1.418], [1.308, 5.719, 3.517], [4.873, 9.601, 3.209], [10.671, 0.153, 1.436], [4.463, 8.823, 4.969], [9.638, 9.949, 9.156], [6.309, 7.808, 6.093], [6.665, 9.51, 4.832], [8.613, 9.63, 2.923]], "Si": [[4.389, 0.003, 2.285], [0.979, 4.573, 8.586], [5.786, 2.367, 4.134], [8.176, 4.617, 6.492], [3.846, 9.072, 7.914], [9.011, 10.347, 6.795], [10.458, 0.596, 10.932], [8.179, 5.745, 1.856], [1.045, 7.692, 1.38], [5.036, 10.753, 8.948], [5.463, 11.787, 6.903], [7.301, 2.262, 1.218], [4.884, 3.072, 8.135], [4.976, 3.749, 10.392], [3.881, 8.667, 2.605], [0.123, 2.429, 0.998], [7.078, 4.742, 10.567], [10.275, 9.097, 2.494], [1.87, 2.812, 3.883], [7.019, 10.813, 5.449], [0.811, 9.199, 5.43], [8.73, 7.453, 10.696], [1.704, 4.382, 10.82], [4.838, 7.99, 6.126], [7.195, 10.209, 9.587], [4.047, 5.745, 5.621], [6.159, 5.042, 2.882], [6.665, 1.173, 11.383], [2.147, 8.861, 11.859], [8.934, 6.49, 5.402], [1.873, 2.033, 11.288], [5.843, 4.878, 6.975], [10.231, 6.773, 2.47], [8.076, 0.258, 2.183], [9.693, 0.977, 3.643], [7.553, 2.571, 5.65], [4.222, 6.399, 3.257], [3.687, 5.115, 11.817], [3.739, 3.319, 5.151], [6.285, 0.073, 3.675], [7.147, 6.507, 12.107], [1.083, 0.338, 0.879], [9.985, 4.257, 8.036], [10.458, 8.769, 11.481], [10.699, 2.836, 2.754], [4.244, 2.279, 1.461], [10.459, 3.088, 11.562], [0.418, 0.6, 9.798], [1.573, 9.182, 3.178], [11.591, 0.007, 4.528], [2.692, 0.497, 3.883], [0.273, 7.095, 6.149], [3.862, 11.671, 10.78], [9.13, 8.026, 7.141], [0.265, 10.867, 8.317], [2.146, 3.485, 1.683], [0.989, 11.43, 2.947], [8.844, 3.433, 9.863], [4.819, 10.621, 0.459], [2.152, 10.365, 6.982], [11.167, 7.319, 8.121], [6.576, 1.544, 7.533], [11.275, 10.669, 6.231], [3.309, 0.042, 6.113], [1.632, 11.169, 11.282], [7.539, 8.026, 8.829], [11.3, 6.838, 0.393], [6.298, 6.116, 8.844], [6.985, 11.033, 11.793], [2.993, 2.155, 7.086], [4.31, 6.408, 9.89], [2.18, 5.78, 2.287], [11.632, 5.096, 10.932], [7.904, 1.413, 9.434], [11.982, 8.935, 9.636], [11.164, 2.72, 6.674], [11.107, 5.978, 4.548], [9.127, 3.694, 1.236], [0.84, 2.305, 8.038], [2.098, 5.948, 7.022], [4.309, 1.718, 11.36], [2.593, 7.401, 8.807], [4.903, 7.267, 11.969], [11.837, 3.701, 4.604]]}}, "structure_relaxed_by_dft": {"cubic_cell_side_angstrom": 12.18, "positions_angstrom": {"B": [[5.819, 3.113, 2.254], [10.08, 10.131, 0.815], [9.5, 0.241, 9.176], [8.544, 10.089, 1.931], [11.351, 5.51, 8.896], [4.006, 8.769, 0.593], [8.932, 10.864, 8.762], [10.413, 11.88, 0.463], [1.41, 7.909, 10.254], [8.776, 11.227, 0.666]], "H": [[10.947, 9.683, 3.782], [6.484, 4.959, 4.354], [9.436, 6.185, 10.492], [10.152, 0.836, 8.34], [8.723, 1.636, 4.859], [0.168, 1.182, 5.059], [10.26, 1.509, 6.382], [7.982, 7.043, 4.333], [0.922, 6.869, 10.665], [7.606, 9.344, 1.854], [1.297, 5.68, 3.565], [4.866, 9.546, 3.258], [10.476, 0.446, 1.443], [4.557, 8.628, 4.93], [9.63, 9.931, 9.16], [6.406, 7.677, 6.191], [6.607, 9.425, 4.922], [8.965, 10.011, 3.144]], "Si": [[4.364, 12.124, 2.282], [0.965, 4.604, 8.489], [5.75, 2.316, 4.101], [8.169, 4.627, 6.462], [3.864, 9.025, 7.891], [8.99, 10.364, 6.784], [10.547, 0.705, 10.823], [8.134, 5.711, 1.868], [1.06, 7.671, 1.383], [5.009, 10.715, 8.955], [5.433, 11.764, 6.918], [7.286, 2.189, 1.21], [4.853, 3.032, 8.129], [5.023, 3.664, 10.38], [3.871, 8.636, 2.617], [0.152, 2.37, 1.008], [7.103, 4.677, 10.591], [10.378, 9.123, 2.525], [1.786, 2.767, 3.876], [6.977, 10.753, 5.487], [0.806, 9.21, 5.437], [8.717, 7.481, 10.766], [1.712, 4.558, 10.724], [4.939, 7.894, 6.151], [7.189, 10.196, 9.549], [4.006, 5.65, 5.59], [6.142, 5.004, 2.89], [6.687, 1.159, 11.325], [2.178, 8.831, 11.855], [8.89, 6.518, 5.395], [1.942, 2.214, 10.946], [5.831, 4.84, 6.976], [10.16, 6.778, 2.442], [8.018, 0.162, 2.299], [9.69, 0.97, 3.671], [7.489, 2.605, 5.63], [4.207, 6.362, 3.243], [3.699, 5.072, 11.795], [3.707, 3.247, 5.103], [6.208, 12.179, 3.734], [7.13, 6.462, 12.108], [0.25, 12.175, 0.789], [9.997, 4.297, 8.012], [10.453, 8.801, 11.509], [10.691, 2.834, 2.734], [4.215, 2.227, 1.455], [10.491, 3.146, 11.605], [0.502, 0.658, 9.727], [1.57, 9.168, 3.186], [11.574, 12.17, 4.58], [2.613, 0.434, 3.795], [0.236, 7.112, 6.116], [3.893, 11.617, 10.833], [9.119, 8.045, 7.141], [0.32, 10.864, 8.338], [2.149, 3.438, 1.682], [0.863, 11.391, 2.91], [8.88, 3.434, 9.827], [4.913, 10.565, 0.475], [2.178, 10.331, 6.961], [11.165, 7.355, 8.106], [6.554, 1.534, 7.523], [11.254, 10.671, 6.285], [3.291, 0.005, 6.041], [1.669, 11.166, 11.363], [7.567, 7.999, 8.87], [11.295, 6.864, 0.414], [6.341, 6.069, 8.856], [7.07, 11.048, 11.751], [2.987, 2.102, 7.051], [4.326, 6.409, 9.851], [2.145, 5.736, 2.317], [11.622, 5.169, 10.927], [7.931, 1.42, 9.385], [11.986, 8.938, 9.659], [11.1, 2.704, 6.653], [11.052, 5.996, 4.534], [9.098, 3.659, 1.244], [0.833, 2.337, 7.95], [2.086, 5.977, 6.955], [4.286, 1.67, 11.357], [2.581, 7.372, 8.787], [4.894, 7.179, 12.02], [11.789, 3.709, 4.606]]}}, "run_times": ["melt and quenches on learned NEPs in LAMMPS, and an anneal on PET-MAD-S 1.6, 6 runs (112 atoms): 2,799 to 5,933 s each on 4 vCPUs (AMD EPYC, Intel Xeon).", "r²SCAN+rVV10 relaxation in VASP, 6 runs (112 atoms): 277 to 946 s each on 16 vCPUs (AMD EPYC, Intel Xeon).", "r²SCAN response to a field in VASP, with no result, 3 runs: 72 to 3,354 s each on 16 vCPUs (AMD EPYC, Intel Xeon).", "r²SCAN+rVV10 elastic constants in VASP, 6 runs (112 atoms): 661 to 1,033 s each on 16 vCPUs (AMD EPYC, Intel Xeon).", "HSE06 levels in VASP, 4 runs (112 atoms): 66 to 121 s each on 16 vCPUs (AMD EPYC).", "r²SCAN optical spectrum in VASP, 4 runs (112 atoms): 276 to 544 s each on 16 vCPUs (AMD EPYC, Intel Xeon).", "r²SCAN response to a field in VASP (112 atoms): 1,642 s on 16 vCPUs (AMD EPYC).", "r²SCAN+rVV10 force constants in VASP (112 atoms): 434 s on 16 vCPUs (AMD EPYC)."]}